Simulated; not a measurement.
{"fragment": "O", "formula": "O", "covered_by": "tmm*, 3 in the cell, or 2.9 a nm²", "abbreviations": {"tmm": "trimethylenemethane, C4H6"}, "face": "Ru(0001)", "about": "Part of a network of reactions for the thermal atomic layer deposition of Ru on itself. The slab was cut from the crystal at rev-vdW-DF2's lattice (a = 2.711, c = 4.276 Å), and is 6.4 Å thick, with its lowest 50% of atoms held. In rev-vdW-DF2's tests of this slab with Cl, CO and an adatom, a finer k-mesh than the energies' moved an energy of adsorption by up to 0.01 eV (0.5%), a wider cell (where the site was the same) by 0.01 eV (0.6%), and more held layers by 0.07 eV (3.3%), where the percentages are of those energies' mean size.", "method": "Plane-wave PAW DFT in our DFT code. rev-vdW-DF2 made the structures and vibrations, from starts that learned potentials proposed, and r²SCAN+rVV10, optB88-vdW and RPBE are single points on those structures. optB88-vdW is close kin to rev-vdW-DF2, so their agreement shows little. RPBE has no dispersion, so it binds large fragments too weakly, to the slab and to each other. A star marks what is adsorbed. Energies are electronic, with no zero-point energy unless they say so. PET-MAD ran with D3 dispersion. The slab is Ru64, with its lowest 32 atoms held, in a cell of 1.02 nm² by 22.5 Å, with a dipole correction. Its k-mesh is 2×2 shifted for structures and 3×3 shifted for energies, which are extrapolated from a Gaussian smearing of 0.2 eV. Each energy had a search for lower electronic states. rev-vdW-DF2's also tested for a magnet, and the other methods have spin only where it found one. In a bond or a structure the slab's atoms are marked (s) and the layer's (l), and z is from the slab's highest atom under the layer alone. Atoms count as bonded within 1.22 times the sum of their covalent radii plus 0.1 Å, and hollows of different stacking aren't told apart. Wavenumbers are with the slab held still, so by the reduced mass the stretch of a bond to one of its atoms is too low, by up to about half where that atom is much the lighter. The layer is held still too, so the stretch of a heavy atom's bond to one of its light atoms can be several times too low. The layer's copies are spectators, and whatever the equation names is added to them. Every structure has that same count, which stay whole on the slab but are arranged anew, and its energy is taken against the layer alone, as its own search arranged it, which needn't be the lowest way. What is added can squeeze the spectators into the rest of a small cell, which can cost more than on a wide face at this coverage. Only a metal atom that is added, bare or in a complex, may bond to spectators, and not if one of its ligands is their like. Any other bond to one counts as another species, and so as another step. Whether such a layer would form, or last at a process's temperature, isn't tested here.", "the_layer_alone_in_rev-vdW-DF2": {"copies_by_their_bonds": {"C to 1 Ru (×3)": 2, "C to 1 Ru (×4)": 1}}, "known_errors": ["Against 9 binding energies of H, O and small molecules on Ru, Rh and Ir, derived from measurements, the mean absolute error was 0.33 eV (29% of the mean size) in rev-vdW-DF2, 0.49 (43%) in r²SCAN+rVV10, 0.33 (29%) in optB88-vdW and 0.29 (25%) in RPBE. In rev-vdW-DF2, all of them were too strong. RPBE's error is mostly that of NH₃ and two alkanes, which it binds too weakly or not at all. In rev-vdW-DF2, 7 differences between them of over 0.2 eV (0.61 on average) were 25% off, and 100% had the right sign. So rev-vdW-DF2 missed our pass mark (0.2 eV and 25%, with differences under 50% off and 85% right in sign). Trends between faces are barely tested. No measured case had a halogen, a precursor or a large ligand, or was on Mo or a compound.", "That check is of clean faces. Among spectators only two values were checked, water's binding among O on Ru and CO's barrier to burning among O on Rh (with 0.44 of a layer, against the measured 0.5), and the mean absolute error was 0.18 eV (20% of the mean size) in rev-vdW-DF2, 0.33 (37%) in r²SCAN+rVV10, 0.18 (21%) in optB88-vdW and 0.27 (30%) in RPBE. These are too few for a pass.", "A lower arrangement may exist. A fragment that is no step's reactant has seldom had such a start.", "Of 161 random states and tops on covered faces, a search twice as long from another seed found one lower by over 0.1 eV for 29 (18%), by 1.12 eV at most, and only a higher one for 25. It found one for 1 of the 2 that had none.", "In 14 random cases with no spin in the narrower cells, VASP's r²SCAN+rVV10 gave the saddles' heights over their two ends within 0.008 eV of this program's on average (1.0% of their mean size), and 0.04 eV at worst."], "search": "The learned potential PET-MAD relaxed 56 starts, and then 48 changes to the lowest. Some were set aside, as it bonded to a spectator (1 start). Another learned potential relaxed the lowest again. DFT relaxed 3 of the proposed structures.", "reaction": "H2O(g) → O* + H2(g)", "its_energy_eV": {"covered": {"rev-vdW-DF2": -0.46, "r²SCAN+rVV10": -0.52, "optB88-vdW": -0.5, "RPBE": 0.15, "range": "0.67 eV, 164% of their mean size (0.06 eV without RPBE)", "signs": "differ, but only by RPBE's"}, "clean": {"rev-vdW-DF2": -0.63, "r²SCAN+rVV10": -0.72, "optB88-vdW": -0.68, "RPBE": -0.18}}, "rise_from_the_clean_face_eV": {"rev-vdW-DF2": 0.17, "r²SCAN+rVV10": 0.2, "optB88-vdW": 0.18, "RPBE": 0.33, "range": "0.16 eV, 73% of their mean size (0.03 eV without RPBE)", "signs": "agree"}, "in_rev-vdW-DF2": {"bonded": "O to 3 Ru", "bonded_on_the_clean_face": "O to 3 Ru", "bonds_to_the_slab_Å": {"O1–Ru(s)": [1.98, 2.01, 2.05]}, "bader_charge_e": -0.88, "work_function_eV": {"the_layer_alone": 4.04, "with_it": 4.15}, "wavenumbers_cm-1": "378 395 467", "to_the_nearest_spectators_Å": ["O1–H(l) 2.35", "O1–H(l) 2.46", "O1–C(l) 2.88"], "structure_Å": "O1 0.00 0.00 1.19; Ru(s) -1.30 -0.84 -0.04; Ru(s) 0.06 1.58 -0.04; Ru(s) 1.51 -0.80 0.05; H(l) -1.71 0.98 2.48; H(l) 1.51 1.50 2.43; C(l) 2.48 -1.25 1.94"}, "run_times": ["a search for a fragment's layers with the learned potential PET-MAD (124 atoms): 1,843 s on 16 vCPUs (AMD EPYC).", "anneals by molecular dynamics, and relaxations with a learned potential, and not DFT (94 atoms): 102 s on one shared H100.", "relaxations with a learned potential, and not DFT, 2 runs (94 to 95 atoms): 1 s each on one shared H100.", "rev-vdW-DF2 relaxation of a slab in our DFT code, 7 runs (94 to 95 atoms): 70 to 227 s each on 16 vCPUs (AMD EPYC, Intel Xeon).", "rev-vdW-DF2 single point on a slab in our DFT code, with a search for lower electronic states, 4 runs (94 to 95 atoms): 39 to 474 s each on 16 vCPUs (AMD EPYC, Intel Xeon).", "a search for a fragment's poses with the learned potential PET-MAD (65 atoms): 27 s on 16 vCPUs (AMD EPYC).", "a search for a fragment's poses among spectators with the learned potential PET-MAD (95 atoms): 459 s on 16 vCPUs (Intel Xeon).", "r²SCAN+rVV10 single point on a slab in our DFT code, with a search for lower electronic states, 2 runs (94 to 95 atoms): 176 to 462 s each on 16 vCPUs (AMD EPYC, Intel Xeon).", "optB88-vdW single point on a slab in our DFT code, with a search for lower electronic states, 2 runs (94 to 95 atoms): 52 to 66 s each on 16 vCPUs (AMD EPYC, Intel Xeon).", "RPBE single point on a slab in our DFT code, with a search for lower electronic states, 2 runs (94 to 95 atoms): 52 to 81 s each on 16 vCPUs (Intel Xeon).", "rev-vdW-DF2 force constants of an adsorbate by finite differences in our DFT code (95 atoms): 118 s on 16 vCPUs (Intel Xeon)."]}